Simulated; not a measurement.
{"formula": "AuInGeS3", "space_group": "Cmcm", "property": "Bader charges", "method": {"name": "r²SCAN, with Bader's analysis of the density", "program": "our DFT code", "known_error": "In our tests on over 100 crystals, our DFT code's and VASP's mean charges of an element differed by 0.01 e in the median, and by about 0.3 e at most, in perchlorates, where our DFT code's match a calculation with all the electrons."}, "notes": ["Sites are numbered by element in the order of the structure's list, and are given only where an element's atoms differ by 0.05 e or more.", "A Bader charge is not an oxidation state: in a salt it's usually smaller, and in an alloy it also counts how the atoms share the space.", "Our own script averages the atoms' charges, and gives any maximum of the density on a bond between two like atoms of a non-metal or metalloid to those atoms.", "The values leave out spin–orbit coupling."], "values": {"mean_charges_e": {"Au": 0.07, "In": 1.44, "Ge": 0.91, "S": -0.81}, "charges_of_unlike_sites_e": {"S1": -0.9, "S2": -0.77}, "mean_basin_volumes_Å3": {"Au": 24.2, "In": 15.0, "Ge": 17.2, "S": 24.4}}, "structure": {"cell": {"a": 3.762, "b": 13.667, "c": 10.082}, "sites": [["Au", "4c", 0, 0.3369, 0.25], ["In", "4a", 0, 0, 0], ["Ge", "4c", 0, 0.6808, 0.25], ["S", "4c", 0, 0.0597, 0.25], ["S", "8f", 0, 0.3684, 0.0223]], "relaxed_in": "r²SCAN", "starting_structure": "a calculated one from the Open Quantum Materials Database"}, "ground_state": {"method": "r²SCAN", "program": "our DFT code", "energy_above_hull_meV_per_atom": 81, "magnetic_order": "none"}, "notes_on_the_results": {"notes": ["The remaining notes are on the crystal's structure and ground state.", "At its size, the gap in r²SCAN is typically 20 to 40% too narrow, by our tests, and can be under half the real one."]}, "run_times": {"this_property": ["Our DFT code, r²SCAN single point with Bader charges (12 atoms, 160 k-points): 23 s on 4 vCPUs (AMD EPYC)."]}}